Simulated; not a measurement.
{"formula": "NaLiGe2Br6", "space_group": "C2/c", "property": "effective masses", "method": {"name": "r²SCAN+rVV10 without spin–orbit coupling or phonons, as the bare bands' conductivity masses, averaged over each edge's carriers at 300 K", "program": "The DFT code and BoltzTraP2 26.3.1", "known_error": "In our tests against HSE06 with spin–orbit coupling, r²SCAN's mean masses were 8% off for the electrons of 12 semiconductors and 13% off for the holes of nine, which were mostly too light."}, "notes": ["A carrier's mass is the harmonic mean over directions.", "The distance to the next band is the least at one k-point, among the states within 0.1 eV of the edge.", "Coordinates of k are in the reciprocal axes of the conventional cell.", "The remaining notes are on the crystal's structure and ground state.", "The gap of a halide in r²SCAN+rVV10 is typically 25 to 35% too narrow, by our tests."], "values": {"electron_mass_mₑ": 1.0, "electron_masses_by_direction_mₑ": {"along b": 0.51, "along [10−1]": 1.4, "at 25° from the normal to the ab plane": 4.2}, "electron_density_of_states_mass_mₑ": 2.7, "effective_density_of_conduction_states_at_300_K_per_cm3": 1.1e+20, "conduction_bottom_at": "near k = (0.6, 0, −0.1)", "distance_to_the_next_conduction_band_eV": 0.01, "hole_mass_mₑ": 2.7, "hole_masses_by_direction_mₑ": {"at 3° from the normal to the bc plane": 2.0, "along b": 2.5, "at 3° from c": 4.9}, "hole_density_of_states_mass_mₑ": 5.3, "effective_density_of_valence_states_at_300_K_per_cm3": 3.1e+20, "valence_top_at": "near k = (0.03, 0.75, 0.17)", "distance_to_the_next_valence_band_eV": 0.0}, "structure": {"cell": {"a": 13.205, "b": 12.305, "c": 7.403, "beta": 103.67}, "sites": [["Na", "4e", 0, 0.0861, 0.25], ["Li", "4e", 0, 0.7323, 0.25], ["Ge", "8f", 0.2443, 0.4188, 0.9496], ["Br", "8f", 0.1226, 0.2344, 0.0864], ["Br", "8f", 0.1334, 0.0732, 0.6277], ["Br", "8f", 0.126, 0.3975, 0.6279]], "relaxed_in": "r²SCAN+rVV10", "starting_structure": "a calculated one from the Alexandria database"}, "ground_state": {"method": "r²SCAN+rVV10", "program": "dft", "energy_above_hull_meV_per_atom": 30, "magnetic_order": "none"}, "run_times": {"this_property": ["r²SCAN+rVV10 single point with band energies, 6 runs (20 atoms, 18 k-points): from 17 s (bands at 44 k-points) to 46 s (bands at 256 k-points) on 16 vCPUs, summing to 2.7 min.", "r²SCAN+rVV10 single point with band energies (20 atoms, 18 k-points, bands at 2 k-points): 11 s on 4 vCPUs (Intel Xeon).", "BoltzTraP2, band interpolation and Boltzmann transport (20 atoms, 8 bands, 542 irreducible k-points): 16 s on 4 vCPUs (Intel Xeon).", "Together these used 44 vCPU-minutes."]}}